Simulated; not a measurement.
{"formula": "RuO2", "space_group": "P4_2/mnm", "property": "a calculation that gave no result", "of": {"calculation": "magnetocrystalline anisotropy", "settings": {"functional": "r2SCAN", "self-consistent": false}}, "method": {"name": "magnetocrystalline anisotropy, for the crystal as relaxed in r²SCAN", "program": "dft"}, "notes": ["The remaining notes are on the crystal's structure and ground state.", "Without a U, r²SCAN can turn an insulating oxide or halide with moments into a metal.", "r²SCAN can give a metal moments that are too large, or that the real one lacks, and can choose the wrong order."], "caution": "The crystal's structure or ground state is in some doubt; see the notes after the results.", "structure": {"cell": {"a": 4.497, "c": 3.11}, "sites": [["Ru", "2a", 0, 0, 0], ["O", "4f", 0.3045, 0.3045, 0]], "relaxed_in": "r²SCAN", "starting_structure": "a measured one from the Crystallography Open Database"}, "ground_state": {"method": "r²SCAN", "program": "dft", "energy_above_hull_meV_per_atom": 0, "magnetic_order": "antiferromagnetic"}, "notes_on_the_results": {"notes": ["The anisotropy is not settled, since the spins' response to spin–orbit coupling could not be solved.", "The remaining notes are on the crystal's structure and ground state.", "The ground state leaves out spin–orbit coupling, which is strong on Ru, and can change or remove the moments, and with them the order and any gap."]}, "run_times": {"this_calculation": ["r²SCAN single point with force-theorem magnetic anisotropy, stopped by an error (6 atoms, 686 k-points, spin-polarised): 26 s on 16 vCPUs (AMD EPYC)."]}}